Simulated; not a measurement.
{"formula": "Ga2TeSe2", "space_group": "Cc", "property": "infrared spectrum", "method": {"name": "r²SCAN+rVV10, from the harmonic vibrations at Γ and the Born charges, with the response to a field in r²SCAN", "program": "dft", "known_error": "In our tests of r²SCAN on 200 measured infrared and Raman lines of 41 crystals, half of the frequencies were within 1.6% and nine in ten within 7%, soft ones worst, but no intensity was compared with a measurement."}, "notes": ["By symmetry, the optical modes are 13A′ + 14A″, seen in both Raman and infrared spectra.", "Only a few kinds of bond are examined in naming a mode's motion, so it may also stretch others.", "The lines are at their harmonic, transverse frequencies. Stability away from Γ wasn't calculated. Intensities are areas, averaged over directions and for a mole of the formula as it's written. A relative one has the largest as 100. Brackets give the direction of the field that is absorbed. Only the main shares of the kinetic energy are given.", "The values leave out spin–orbit coupling.", "The remaining notes are on the crystal's structure and ground state.", "The gap in r²SCAN+rVV10 is typically 20 to 30% too narrow, by our tests."], "caution": "Some of these results are doubtful; see the notes after them.", "values": {"infrared_active_lines": 27, "strongest_line_cm-1": 225, "its_intensity_km_per_mol": 142, "total_intensity_km_per_mol": 934, "highest_polar_longitudinal_frequency_cm-1": 290, "lines": [{"frequency_cm-1": 44, "symmetry": "A′ (⊥ b)", "relative_intensity": 4, "raman_active": true, "kinetic_energy": "Se 54%, Te 24%, Ga 22%"}, {"frequency_cm-1": 48, "symmetry": "A″ (∥ b)", "relative_intensity": 0, "raman_active": true, "kinetic_energy": "Se 48%, Te 30%, Ga 22%"}, {"frequency_cm-1": 59, "symmetry": "A′ (⊥ b)", "relative_intensity": 9, "raman_active": true, "kinetic_energy": "Se 67%, Ga 30%"}, {"frequency_cm-1": 66, "symmetry": "A″ (∥ b)", "relative_intensity": 4, "raman_active": true, "kinetic_energy": "Se 70%, Ga 23%"}, {"frequency_cm-1": 70, "symmetry": "A″ (∥ b)", "relative_intensity": 0, "raman_active": true, "kinetic_energy": "Te 44%, Ga 38%, Se 18%"}, {"frequency_cm-1": 77, "symmetry": "A′ (⊥ b)", "relative_intensity": 0, "raman_active": true, "kinetic_energy": "Ga 44%, Te 29%, Se 27%"}, {"frequency_cm-1": 89, "symmetry": "A′ (⊥ b)", "relative_intensity": 0, "raman_active": true, "kinetic_energy": "Te 44%, Ga 31%, Se 25%"}, {"frequency_cm-1": 93, "symmetry": "A″ (∥ b)", "relative_intensity": 0, "raman_active": true, "kinetic_energy": "Se 56%, Ga 23%, Te 21%"}, {"frequency_cm-1": 98, "symmetry": "A″ (∥ b)", "relative_intensity": 0, "raman_active": true, "kinetic_energy": "Ga 45%, Se 32%, Te 23%"}, {"frequency_cm-1": 100, "symmetry": "A′ (⊥ b)", "relative_intensity": 4, "raman_active": true, "kinetic_energy": "Se 49%, Ga 31%, Te 20%"}, {"frequency_cm-1": 116, "symmetry": "A″ (∥ b)", "relative_intensity": 8, "raman_active": true, "kinetic_energy": "Se 45%, Ga 31%, Te 24%"}, {"frequency_cm-1": 139, "symmetry": "A′ (⊥ b)", "relative_intensity": 6, "raman_active": true, "kinetic_energy": "Se 61%, Te 22%, Ga 18%"}, {"frequency_cm-1": 170, "symmetry": "A″ (∥ b)", "relative_intensity": 0, "raman_active": true, "kinetic_energy": "Te 53%, Se 34%"}, {"frequency_cm-1": 178, "symmetry": "A′ (⊥ b)", "relative_intensity": 28, "raman_active": true, "kinetic_energy": "Te 39%, Se 31%, Ga 29%"}, {"frequency_cm-1": 179, "symmetry": "A″ (∥ b)", "relative_intensity": 30, "raman_active": true, "kinetic_energy": "Se 36%, Te 35%, Ga 28%"}, {"frequency_cm-1": 183, "symmetry": "A′ (⊥ b)", "relative_intensity": 72, "raman_active": true, "kinetic_energy": "Ga 50%, Te 41%"}, {"frequency_cm-1": 191, "symmetry": "A″ (∥ b)", "relative_intensity": 42, "raman_active": true, "kinetic_energy": "Ga 50%, Se 37%"}, {"frequency_cm-1": 197, "symmetry": "A′ (⊥ b)", "relative_intensity": 45, "raman_active": true, "kinetic_energy": "Ga 51%, Se 41%", "motion": "stretches Ga–Se"}, {"frequency_cm-1": 201, "symmetry": "A″ (∥ b)", "relative_intensity": 15, "raman_active": true, "kinetic_energy": "Ga 53%, Se 38%", "motion": "stretches Ga–Se"}, {"frequency_cm-1": 211, "symmetry": "A′ (⊥ b)", "relative_intensity": 75, "raman_active": true, "kinetic_energy": "Ga 51%, Se 45%", "motion": "stretches Ga–Se"}, {"frequency_cm-1": 215, "symmetry": "A″ (∥ b)", "relative_intensity": 0, "raman_active": true, "kinetic_energy": "Ga 56%, Se 42%", "motion": "stretches Ga–Se"}, {"frequency_cm-1": 224, "symmetry": "A″ (∥ b)", "relative_intensity": 0, "raman_active": true, "kinetic_energy": "Ga 68%, Se 25%", "motion": "stretches Ga–Se"}, {"frequency_cm-1": 225, "symmetry": "A′ (⊥ b)", "relative_intensity": 100, "raman_active": true, "kinetic_energy": "Ga 57%, Se 40%", "motion": "stretches Ga–Se"}, {"frequency_cm-1": 269, "symmetry": "A″ (∥ b)", "relative_intensity": 96, "raman_active": true, "kinetic_energy": "Ga 53%, Se 46%", "motion": "stretches Ga–Se"}, {"frequency_cm-1": 271, "symmetry": "A′ (⊥ b)", "relative_intensity": 51, "raman_active": true, "kinetic_energy": "Ga 53%, Se 46%", "motion": "stretches Ga–Se"}, {"frequency_cm-1": 277, "symmetry": "A″ (∥ b)", "relative_intensity": 24, "raman_active": true, "kinetic_energy": "Ga 62%, Se 36%", "motion": "stretches Ga–Se"}, {"frequency_cm-1": 281, "symmetry": "A′ (⊥ b)", "relative_intensity": 41, "raman_active": true, "kinetic_energy": "Ga 67%, Se 32%", "motion": "stretches Ga–Se"}]}, "structure": {"cell": {"a": 11.899, "b": 7.017, "c": 7.638, "beta": 120.88}, "sites": [["Ga", "4a", 0, 0.0547, 0], ["Ga", "4a", 0.1673, 0.3934, 0.5057], ["Te", "4a", 0.0171, 0.4164, 0.1082], ["Se", "4a", 0.2065, 0.0895, 0.6528], ["Se", "4a", 0.3642, 0.4118, 0.1246]], "relaxed_in": "r²SCAN+rVV10", "starting_structure": "a calculated one from the Open Quantum Materials Database"}, "ground_state": {"method": "r²SCAN+rVV10", "program": "dft", "energy_above_hull_meV_per_atom": 26, "magnetic_order": "none"}, "notes_on_the_results": {"notes": ["The second strongest line, at 269 cm⁻¹, is 96% as strong as the strongest, so a small error could make them change places.", "The Born charges, as means over directions and each element's atoms, are 2.58 for Ga, −1.45 for Te and −1.86 for Se. A line's dipole needn't follow from the mean Born charges, since their principal values run from −1.98 to −0.51 for Te and from −2.63 to −1.03 for Se.", "The remaining notes are on the crystal's structure and ground state.", "The crystal lies 26 meV per atom above another structure of this formula, one from the Materials Project in space group I4_1md."]}, "run_times": {"this_property": ["r²SCAN+rVV10 finite-difference Γ-point phonons with their ground state (10 atoms, 60 k-points): 2.9 min on 16 vCPUs (Intel Xeon).", "r²SCAN DFPT permittivity and Born charges with their ground state (10 atoms, 60 k-points, further k-points of its own for the field's response): 44 s on 16 vCPUs (AMD EPYC).", "Together these used 58 vCPU-minutes."]}}